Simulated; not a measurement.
{"reaction": "Zr(NMe2)3(Me-amd) → Zr(NMe2)2(Me-amd) + NMe2", "what": "Loss of NMe2 from (N,N'-dimethylacetamidinato)tris(dimethylamido)zirconium as a radical, in the gas", "ligands": {"NMe2": "dimethylamido", "Me-amd": "N,N'-dimethylacetamidinato"}, "about": "Each species is calculated as one uncharged molecule in vacuum, in its lowest form found, whatever its form in a real solid, liquid or vapour. Molecules are chosen to fill series, and some have never been made.", "series": ["Loss of NMe2 from M(NMe2)3(Me-amd) as a radical, in the gas", "Loss of NMe2 from Zr(NMe2)3Z as a radical, in the gas"], "method": {"program": "The DFT code, in Gaussian basis sets, with all electrons and scalar relativity (X2C).", "structures": "Shapes, conformers and spins were searched with the learned potential OrbMol-v2. The lowest few of each spin were then relaxed in PBE0-D3(BJ), which also gave the harmonic vibrations. That used x2c-TZVPPall on C and H, and the energies' basis on other atoms.", "energies": "Single points on those structures, each with a search for lower electronic states, in x2c-TZVPPall (quadruple zeta from K on) with added diffuse functions, and with no counterpoise correction. Open shells are unrestricted, and so is a singlet where that lowers it. Each species has the spin that is lowest in ωB97M-V, which is the main method. ωB97M(2) is a double hybrid. Its second-order term can fail badly for a partly filled d shell, above all in the first row.", "thermal_terms": "An ideal gas at 1 bar, of rigid rotors with PBE0-D3(BJ)'s unscaled harmonic vibrations. The entropy of modes under about 100 cm⁻¹ is damped by Grimme's formula. Only one conformer counts, so entropies and free energies of floppy molecules are rough. All the methods share these terms, and the spin–orbit shift.", "charges_and_bond_orders": "Intrinsic charges and spin populations come from the DFT code's own form of intrinsic atomic orbitals, and bond orders are Wiberg–Mayer indices in similar orbitals.", "spin_orbit_coupling": "Its shift is that of self-consistent two-component PBE0, in a triple-zeta basis with spin–orbit core potentials on heavy atoms. A light degenerate radical has its first-order lowering instead, and a free F, Cl or Br atom has its hydride's shift plus that lowering (an atom's from the DFT code's built-in PBE atom)."}, "check_against_measurements": "This reaction counts as unchecked, as the check had too few cases like it. On 30 measured transition metals' bond enthalpies (nearly all to F, Cl or methyl, and none of them to Zr or Hf), ωB97M-V is off by a mean of 18 kJ/mol (4.8%), and passes the marks that were set beforehand.", "check_of_the_search": "Of 139 random reactions that were searched again, with 2.5 times the effort and other random starts, 0 of 263 species and 2 of 32 saddles came out over 4 kJ/mol lower. The largest fall in a barrier was 41 kJ/mol (13%). The reaction enthalpies moved by a mean of 0.1 kJ/mol (0.04%). That leaves out 1 whose repeat hadn't ended.", "products_less_reactants": {"enthalpy_at_298_K_kJ_per_mol": {"ωB97M-V": 352.1, "PBE0-D3(BJ)": 335.9, "r²SCAN-D4": 327.2, "ωB97M(2)": 359.0}, "agreement": "The 4 values agree on its sign. They span 32 kJ/mol, or 9% of ωB97M-V's.", "its_parts_kJ_per_mol": {"ωB97M-V electronic energy": 362.2, "spin–orbit shift": 0.0, "PBE0-D3(BJ) zero-point energy": -11.6, "heating to 298 K": 1.5}, "PBE0-D3(BJ)_entropy_at_298_K_J_per_mol_K": 198, "ωB97M-V_Gibbs_energy_at_1_bar_kJ_per_mol": {"298 K": 293, "500 K": 252, "700 K": 213}, "D3(BJ)_dispersion's_part_of_PBE0's_value_kJ_per_mol": 26.6}, "the_broken_bond_in_PBE0-D3(BJ)": {"ligand": "NMe2", "distances_Å": {"Zr–N": 2.073}, "bond_order": 0.87, "relaxed_force_constant_N_per_m": 251, "ligand's_intrinsic_charge_e": -0.38, "ligand's_Bader_charge_e": -0.61, "electronic_energy_to_part_the_unrelaxed_fragments_kJ_per_mol": 384, "their_relaxation_afterwards_kJ_per_mol": {"the rest": -37, "the ligand": -1}}, "ceilings_on_the_rate": {"method": "A rough ceiling, as no path was searched: the equilibrium constant, times the rate at which the two products would rejoin if every collision of hard spheres 5 Å across did so, and at most kT/h. A barrier to rejoining, a change of spin or the need to line up makes the real rate lower, perhaps by powers of ten. It's the forward rate alone, in the high-pressure limit, so a small molecule at a reactor's pressure can be far slower, and a surface far faster. The rates aren't checked against measurements, and an error of 10 kJ/mol changes one 8-fold at 300 °C. The methods share their entropies, whose error can be tenfold too, and isn't in the spread.", "200 °C": {"log10_of_the_rate_per_s": {"ωB97M-V": -18.7, "PBE0-D3(BJ)": -16.9, "r²SCAN-D4": -15.9, "ωB97M(2)": -19.4}, "spread_across_methods_in_powers_of_ten": 3.5, "in_ωB97M-V": {"set_by": "the products' parting", "ΔH_kJ_per_mol": 350, "log10_of_the_prefactor_of_exp(−ΔH/RT)_per_s": 20.0}}, "300 °C": {"log10_of_the_rate_per_s": {"ωB97M-V": -11.9, "PBE0-D3(BJ)": -10.4, "r²SCAN-D4": -9.7, "ωB97M(2)": -12.5}, "spread_across_methods_in_powers_of_ten": 2.9, "in_ωB97M-V": {"set_by": "the products' parting", "ΔH_kJ_per_mol": 349, "log10_of_the_prefactor_of_exp(−ΔH/RT)_per_s": 19.9}}, "400 °C": {"log10_of_the_rate_per_s": {"ωB97M-V": -7.2, "PBE0-D3(BJ)": -5.9, "r²SCAN-D4": -5.3, "ωB97M(2)": -7.7}, "spread_across_methods_in_powers_of_ten": 2.5, "in_ωB97M-V": {"set_by": "the products' parting", "ΔH_kJ_per_mol": 348, "log10_of_the_prefactor_of_exp(−ΔH/RT)_per_s": 19.8}}}, "species": [{"species": "Zr(NMe2)3(Me-amd)", "name": "(N,N'-dimethylacetamidinato)tris(dimethylamido)zirconium", "formula": "C10H27N5Zr", "spin": "singlet", "starts_relaxed": {"by the learned potential": 32, "by DFT, until clearly higher": 2}, "in_PBE0-D3(BJ)": {"bonds_to_the_centre": [{"ligand": "NMe2", "count": 1, "distances_Å": {"Zr–N": 2.034}, "bond_order": 1.01, "relaxed_force_constant_N_per_m": 290, "ligand's_intrinsic_charge_e": -0.31}, {"ligand": "NMe2", "count": 1, "distances_Å": {"Zr–N": 2.061}, "bond_order": 0.93, "relaxed_force_constant_N_per_m": 260, "ligand's_intrinsic_charge_e": -0.35}, {"ligand": "NMe2", "count": 1, "distances_Å": {"Zr–N": 2.073}, "bond_order": 0.87, "relaxed_force_constant_N_per_m": 251, "ligand's_intrinsic_charge_e": -0.38}, {"ligand": "Me-amd", "count": 1, "binds": "by 2 of its 2 possible donor atoms", "distances_Å": {"Zr–N": [2.224, 2.32]}, "sum_of_those_bonds'_orders": 0.94, "ligand's_intrinsic_charge_e": -0.37}], "angles_degrees": {"N–Zr–N": [58, 89, 91, 101, 103, 105, 110, 114, 130, 145]}, "centre's_charge_e": {"intrinsic": 1.41, "Bader": 2.45}, "dipole_moment_D": 2.82, "highest_filled_level_eV": -5.24, "orbital_gap_eV": 4.86, "zero_point_energy_kJ_per_mol": 982.4, "entropy_at_298_K_J_per_mol_K": 699, "strongest_harmonic_infrared_bands_[cm⁻¹,km/mol]": [[984, 355], [1614, 359], [2944, 323], [2954, 287], [2991, 218]], "atoms_Å": "Zr 0.000 0.000 0.000; C -2.158 -0.335 -2.028; N -1.182 -1.069 -1.264; C -1.196 -2.478 -1.547; H -1.999 -0.443 -3.111; H -3.185 -0.665 -1.812; H -2.107 0.736 -1.798; H -2.171 -2.931 -1.315; H -0.441 -2.996 -0.952; H -0.988 -2.682 -2.608; C 2.226 -1.987 0.112; N 1.330 -1.245 0.964; C 1.661 -1.400 2.352; H 2.168 -3.070 0.303; H 1.987 -1.828 -0.944; H 3.276 -1.686 0.253; H 1.006 -0.790 2.974; H 2.700 -1.099 2.561; H 1.563 -2.446 2.684; C 1.285 1.034 -2.733; N 1.273 0.995 -1.298; C 2.282 1.847 -0.730; H 0.515 0.377 -3.143; H 2.254 0.706 -3.144; H 1.105 2.049 -3.125; H 2.269 1.796 0.365; H 3.295 1.559 -1.053; H 2.147 2.906 -1.005; C -0.968 3.304 0.281; N -0.901 1.923 0.660; C -1.447 1.462 1.783; C -2.239 2.337 2.701; N -1.211 0.183 1.970; C -1.754 -0.559 3.072; H -0.483 3.971 1.005; H -0.452 3.430 -0.671; H -1.998 3.658 0.146; H -2.576 1.803 3.586; H -1.637 3.194 3.011; H -3.110 2.733 2.175; H -2.850 -0.605 3.052; H -1.388 -1.585 3.019; H -1.454 -0.160 4.049"}}, {"species": "Zr(NMe2)2(Me-amd)", "name": "(N,N'-dimethylacetamidinato)bis(dimethylamido)zirconium", "formula": "C8H21N4Zr", "spin": "doublet", "⟨S²⟩_in_ωB97M-V": 0.752, "starts_relaxed": {"by the learned potential": 32, "by DFT, until clearly higher": 1}, "in_PBE0-D3(BJ)": {"bonds_to_the_centre": [{"ligand": "NMe2", "count": 2, "distances_Å": {"Zr–N": 2.046}, "bond_order": 0.95, "relaxed_force_constant_N_per_m": 272, "ligand's_intrinsic_charge_e": -0.35}, {"ligand": "Me-amd", "count": 1, "binds": "by 2 of its 2 possible donor atoms", "distances_Å": {"Zr–N": [2.213, 2.246]}, "sum_of_those_bonds'_orders": 1.06, "ligand's_intrinsic_charge_e": -0.35}], "angles_degrees": {"N–Zr–N": [59, 114, 115, 117, 118, 120]}, "centre's_charge_e": {"intrinsic": 1.05, "Bader": 1.96}, "centre's_intrinsic_spin_population": 1.01, "dipole_moment_D": 2.39, "highest_filled_level_eV": -3.27, "orbital_gap_eV": 2.73, "zero_point_energy_kJ_per_mol": 768.0, "entropy_at_298_K_J_per_mol_K": 618, "strongest_harmonic_infrared_bands_[cm⁻¹,km/mol]": [[975, 166], [1584, 236], [2956, 372], [2962, 150], [2993, 391]], "atoms_Å": "Zr 0.000 0.000 0.000; C 1.356 1.779 1.860; N 0.099 1.683 1.160; C -0.776 2.784 1.441; H 2.000 0.919 1.624; H 1.919 2.682 1.584; H 1.224 1.788 2.952; H -1.003 2.861 2.515; H -1.728 2.669 0.917; H -0.341 3.748 1.135; C -2.376 -1.454 -1.602; N -1.674 -0.299 -1.125; C -2.223 0.943 -1.608; H -1.916 -2.366 -1.215; H -2.371 -1.516 -2.702; H -3.429 -1.456 -1.283; H -3.244 1.124 -1.239; H -1.608 1.794 -1.280; H -2.253 0.987 -2.706; C 2.724 -0.821 -2.013; N 1.877 -0.890 -0.854; C 1.723 -1.998 -0.148; C 2.382 -3.307 -0.453; N 0.863 -1.850 0.855; C 0.543 -2.934 1.742; H 2.693 0.195 -2.405; H 3.770 -1.051 -1.779; H 2.405 -1.491 -2.822; H 3.069 -3.233 -1.293; H 1.626 -4.061 -0.683; H 2.929 -3.662 0.422; H 1.415 -3.273 2.314; H -0.206 -2.594 2.456; H 0.128 -3.808 1.223"}}, {"species": "NMe2", "name": "dimethylaminyl radical", "formula": "C2H6N", "smiles": "C[N]C", "spin": "doublet", "⟨S²⟩_in_ωB97M-V": 0.754}], "run_times": ["search over shapes, conformers and spins, with the learned potential OrbMol-v2, 3 runs (9 to 43 atoms): 11 to 742 s each on 4 vCPUs (AMD EPYC).", "PBE0-D3(BJ) relaxations and vibrations, in the DFT code, 2 runs (34 to 43 atoms): 1,104 to 1,272 s each on 16 vCPUs (AMD EPYC, Intel Xeon).", "single points in four functionals, with PBE0's charges and bond orders, in the DFT code, 2 runs (34 to 43 atoms): 403 to 515 s each on 16 vCPUs (AMD EPYC).", "PBE0-D3(BJ) relaxations and vibrations, in the DFT code (9 atoms): 16 s on 4 vCPUs (AMD EPYC).", "single points in four functionals, with PBE0's charges and bond orders, in the DFT code (9 atoms): 31 s on 4 vCPUs (AMD EPYC).", "PBE0 single points without and with spin–orbit coupling, in the DFT code, 2 runs (34 to 43 atoms): 47 to 216 s each on 16 vCPUs (AMD EPYC).", "PBE0 single points without and with spin–orbit coupling, in the DFT code (9 atoms): 23 s on 4 vCPUs (AMD EPYC).", "PBE0-D3(BJ) single points of the two unrelaxed fragments, in the DFT code (34 atoms): 33 s on 16 vCPUs (AMD EPYC)."]}